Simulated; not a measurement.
{"material": "amorphous SiO₂/largely crystalline HfO₂ with an oxide layer of 50% Ca and 50% Ce, at 10.9×10¹⁴ cations/cm²", "family": "thinner and thicker dipole layers between amorphous silica and largely crystalline hafnia", "design": {"dopant": "Ca", "codopant": "Ce", "share": 50, "cations": 12}, "added_cations_1e14_per_cm2": {"Ca": 5.44, "Ce": 5.44}, "method": "Learned potentials made this structure. NEP89 quenched the two films, and PET-MAD relaxed them, and then, with every mass set to 25 u, melted the middle of the stack at 5000 K, held it at 3200 K for 4.5 ps, cooled it to 1400 K in 9 ps and then to 100 K, and relaxed it. r²SCAN at 500 eV (PAW, Γ point, dipole correction) then relaxed it for up to 12 steps, towards 0.12 eV/Å. Atoms tagged 0 stayed where the potentials put them, and those tagged 2 moved as one body. The undoped stacks' and crystalline oxides' values were calculated beforehand in the DFT code, with the same PAW files. A threshold shift is the vacuum step of a blank, which is the same stack with a layer of HfO₂, less this stack's. The blank's layer has as many cations as this one. What HSE06 adds to the blank is taken from a blank with eight. No cell was tested for whether bonds still join the silica to the hafnia.", "check_against_measurements": "At this dose the method failed its check. With La, Al and Y, mean shifts from the blank were 0.37 V off, where predicting no shift gives 0.29, though the three came out in the measured order. From the stack with no layer, which wasn't the check's zero, they were 0.20 V off. The measured values were interpolated or scaled from other doses, and the other elements and quantities are unchecked at this one. No measured shift was compared for Ca. No measured shift was compared for Ce.", "limits": "There is no silicon channel, gate metal or fixed charge, and the layer was put at the interface by hand. The potentials have no explicit long-range electrostatics. PET-MAD's energies favour large dipoles more than r²SCAN's do, so it probably exaggerates differences between layers. The slab's free faces can set its gap. The melt's height is fixed by an assumed volume for each oxide, which the added thickness mostly repeats.", "note": "This is one small glass. Its step scatters from glass to glass by 0.6 to 1.2 V, depending on the layer, so only the mean of many is a prediction. A state's shares are as the DFT code divides it among the atoms, and another division would give other shares.", "zero_of_the_shifts": "The blank only adds HfO₂ to HfO₂, which should shift nothing, yet its vacuum step lies 0.41 ± 0.05 V from that of the stack with no layer, for an unknown cause. So the zero of these shifts is unsure by about that much, and those from the blank were mostly more negative than the measured ones.", "threshold_shift_of_all_cells_V": {"mean": -0.842, "standard_error": 0.06, "cells": 122, "mean_from_the_stack_with_no_layer": -0.416}, "r2SCAN": {"vacuum_step_hafnia_less_silica_eV": -0.35, "slab_gap_eV": 1.554, "highest_filled_state_shares": {"Si": 0.01, "O": 0.92, "Hf": 0.02, "Ce": 0.02, "Ca": 0.02}, "lowest_empty_state_shares": {"Si": 0.0, "O": 0.03, "Hf": 0.0, "Ce": 0.96, "Ca": 0.0}, "threshold_shift_V": -1.447, "largest_force_left_eV_per_angstrom": 0.07, "dopants": {"Ca": {"effective_coordination_number": 4.79, "oxygen_bond_angstrom": 2.359, "share_of_its_oxygens_on_Si": 0.5, "share_of_its_oxygens_on_Hf": 0.46}, "Ce": {"effective_coordination_number": 4.96, "oxygen_bond_angstrom": 2.24, "share_of_its_oxygens_on_Si": 0.36, "share_of_its_oxygens_on_Hf": 0.44}}, "Si_O_Si_bridges": 41, "oxygens_on_one_Si": 14, "O_O_bonds": 0}, "structure_from_the_learned_potentials": {"cell_angstrom": [10.5, 10.5, 31.0], "elements": "Si O Si O O O O Si Si Si O Si Si O O O O O Si O O O Si Si O O Si O O Si Si O Si O O O O O Si O O Si O O O O O Si Si O O O O Si Si O O O O O O Si Si O O O O Si O Si O O O Hf Hf O Hf Hf O Hf Hf O O O O O O O O O Hf Hf Hf O O O O O O O Hf Hf Hf Hf O O O O Hf O O O Hf O O Hf O O O O O Hf O O O O O Hf O O O O Hf O Hf Hf Hf Hf O O O O O Hf O O Ce Ce Ca O Ce Ca O O O O O O O O O Ce Ca Ca O O O Ce Ce O O O Ca Ca", "tags": "111110010000110110011101010101100001001110000101001011000001110010111011222111211211211111222111121211121212111112122212112122121112111112111221111111111111111111111111111111", "positions_angstrom": [[6.25, 7.191, 9.663], [6.672, 9.633, 12.664], [1.93, 4.27, 10.957], [1.887, 0.736, 10.346], [7.64, 0.506, 10.477], [4.228, 0.771, 6.277], [3.615, 0.023, 8.632], [10.228, 6.281, 10.393], [8.544, 1.323, 6.393], [1.654, 8.799, 6.898], [7.317, 7.693, 6.374], [6.32, 3.353, 6.429], [7.458, 4.995, 11.22], [7.178, 3.647, 10.358], [10.498, 6.438, 8.819], [6.428, 6.251, 10.984], [8.878, 5.499, 10.692], [3.289, 8.769, 6.728], [4.272, 9.977, 7.247], [6.324, 8.701, 10.095], [10.363, 1.885, 11.646], [4.874, 9.68, 16.875], [1.027, 1.058, 6.109], [5.901, 3.208, 9.442], [3.034, 5.487, 8.294], [5.005, 2.248, 10.402], [7.544, 6.204, 7.017], [10.22, 7.727, 11.086], [8.376, 9.32, 8.258], [5.049, 2.052, 12.046], [5.896, 9.452, 18.083], [3.107, 3.1, 7.403], [0.102, 6.146, 7.239], [7.594, 2.522, 5.845], [7.888, 10.376, 5.977], [1.03, 9.813, 16.908], [9.104, 5.886, 6.71], [1.35, 9.315, 8.439], [9.84, 1.884, 13.208], [10.001, 10.498, 9.852], [0.784, 5.405, 11.289], [2.081, 4.222, 7.939], [1.308, 1.248, 7.714], [0.946, 4.78, 6.931], [2.177, 1.953, 5.33], [1.996, 3.273, 12.182], [8.712, 1.345, 8.038], [7.469, 0.403, 12.139], [7.343, 9.203, 6.978], [6.665, 4.953, 6.437], [4.154, 0.755, 12.448], [1.139, 9.95, 5.85], [6.62, 1.779, 12.456], [4.008, 5.602, 9.526], [8.544, 0.18, 9.162], [5.803, 9.532, 7.369], [6.145, 2.661, 7.908], [0.892, 7.412, 6.589], [7.179, 6.339, 8.596], [7.356, 2.83, 19.143], [1.562, 3.735, 9.43], [0.426, 0.522, 11.048], [2.012, 0.276, 8.826], [4.918, 3.121, 5.592], [3.309, 5.151, 10.89], [10.025, 1.533, 5.748], [9.174, 3.278, 13.547], [0.971, 8.273, 12.01], [5.183, 4.598, 9.156], [3.613, 2.255, 6.103], [4.611, 7.097, 9.438], [0.637, 9.904, 12.213], [2.079, 9.705, 23.821], [9.085, 8.034, 24.951], [0.346, 5.597, 23.343], [0.417, 6.356, 21.408], [9.125, 2.707, 22.789], [0.522, 3.003, 19.61], [9.094, 4.608, 23.848], [3.722, 0.37, 20.495], [5.414, 7.803, 21.045], [7.336, 6.789, 25.079], [2.759, 0.498, 15.187], [7.452, 1.216, 22.452], [5.583, 1.641, 24.525], [1.94, 1.943, 20.766], [5.536, 1.358, 20.744], [0.531, 1.51, 14.23], [0.834, 3.058, 17.539], [5.641, 3.992, 20.764], [3.826, 0.306, 24.358], [7.327, 0.305, 24.369], [5.582, 8.042, 24.944], [3.701, 6.383, 21.442], [3.71, 3.774, 22.11], [3.353, 0.92, 18.507], [3.187, 2.688, 16.38], [3.837, 9.228, 25.661], [0.2, 8.945, 21.699], [9.086, 1.638, 24.541], [0.272, 0.267, 20.726], [1.865, 1.154, 17.223], [0.419, 6.149, 19.337], [3.846, 5.6, 23.341], [8.952, 10.048, 20.126], [2.084, 1.642, 24.523], [9.572, 4.509, 19.45], [2.074, 7.135, 23.144], [7.259, 4.805, 19.814], [3.732, 1.217, 22.506], [8.82, 5.198, 15.286], [0.86, 7.657, 13.488], [2.076, 2.695, 22.754], [5.596, 4.614, 23.838], [6.892, 0.24, 18.388], [0.324, 0.304, 24.368], [5.576, 7.134, 23.139], [3.835, 6.787, 25.082], [7.616, 6.185, 21.327], [0.331, 9.224, 25.669], [0.398, 1.074, 18.835], [7.509, 1.132, 20.199], [7.325, 9.226, 25.67], [1.858, 4.407, 14.877], [2.095, 4.612, 23.84], [0.336, 6.783, 25.088], [7.442, 3.687, 22.282], [7.35, 5.598, 23.341], [0.361, 3.712, 22.209], [9.43, 7.503, 19.368], [5.696, 4.521, 15.892], [5.584, 9.706, 23.809], [3.998, 4.842, 20.089], [9.393, 2.057, 20.742], [5.869, 6.419, 16.847], [8.888, 8.03, 21.237], [5.608, 2.688, 22.492], [2.081, 8.037, 24.95], [1.928, 4.546, 19.567], [7.419, 5.402, 17.919], [0.343, 1.158, 22.591], [9.088, 7.13, 23.143], [9.079, 9.701, 23.824], [2.031, 8.038, 21.307], [4.915, 9.23, 19.421], [8.772, 0.612, 13.111], [4.308, 9.217, 11.236], [5.467, 2.414, 17.215], [0.097, 5.331, 13.743], [6.858, 8.175, 17.857], [9.187, 4.278, 16.983], [6.538, 7.344, 13.156], [7.063, 8.81, 21.305], [7.319, 5.026, 12.814], [6.204, 7.39, 15.259], [5.486, 6.267, 19.604], [2.341, 8.269, 11.165], [1.984, 9.817, 20.176], [3.862, 9.021, 21.613], [0.548, 5.816, 17.34], [4.454, 8.333, 12.938], [6.978, 3.536, 14.417], [9.02, 9.242, 18.013], [2.944, 8.636, 17.821], [5.577, 1.711, 15.332], [7.795, 2.783, 16.28], [4.371, 4.024, 18.295], [2.759, 2.457, 14.125], [2.53, 4.759, 16.891], [3.844, 6.593, 17.041], [4.686, 3.262, 13.04], [2.064, 7.308, 19.443], [4.951, 10.009, 14.649], [0.972, 9.768, 14.618]]}, "structure_after_r2SCAN": {"cell_angstrom": [10.5, 10.5, 31.0], "elements": "Si O Si O O O O Si Si Si O Si Si O O O O O Si O O O Si Si O O Si O O Si Si O Si O O O O O Si O O Si O O O O O Si Si O O O O Si Si O O O O O O Si Si O O O O Si O Si O O O Hf Hf O Hf Hf O Hf Hf O O O O O O O O O Hf Hf Hf O O O O O O O Hf Hf Hf Hf O O O O Hf O O O Hf O O Hf O O O O O Hf O O O O O Hf O O O O Hf O Hf Hf Hf Hf O O O O O Hf O O Ce Ce Ca O Ce Ca O O O O O O O O O Ce Ca Ca O O O Ce Ce O O O Ca Ca", "tags": "111110010000110110011101010101100001001110000101001011000001110010111011222111211211211111222111121211121212111112122212112122121112111112111221111111111111111111111111111111", "positions_angstrom": [[6.256, 7.179, 9.668], [6.69, 9.659, 12.666], [1.938, 4.271, 10.941], [1.893, 0.748, 10.338], [7.645, 0.509, 10.476], [4.228, 0.771, 6.277], [3.615, 0.023, 8.632], [10.24, 6.296, 10.391], [8.544, 1.323, 6.393], [1.654, 8.799, 6.898], [7.317, 7.693, 6.374], [6.32, 3.353, 6.429], [7.481, 5.012, 11.212], [7.199, 3.666, 10.343], [10.498, 6.438, 8.819], [6.402, 6.227, 10.985], [8.869, 5.55, 10.649], [3.289, 8.769, 6.728], [4.272, 9.977, 7.247], [6.368, 8.68, 10.118], [10.379, 1.876, 11.654], [5.101, 9.687, 16.81], [1.027, 1.058, 6.109], [5.917, 3.215, 9.438], [3.034, 5.487, 8.294], [5.045, 2.23, 10.389], [7.544, 6.204, 7.017], [10.268, 7.737, 11.09], [8.376, 9.32, 8.258], [5.102, 2.077, 12.035], [6.122, 9.453, 18.018], [3.107, 3.1, 7.403], [0.102, 6.146, 7.239], [7.594, 2.522, 5.845], [7.888, 10.376, 5.977], [1.213, 9.806, 16.894], [9.104, 5.886, 6.71], [1.35, 9.315, 8.439], [9.906, 1.855, 13.229], [10.001, 10.492, 9.858], [0.78, 5.394, 11.272], [2.081, 4.222, 7.939], [1.308, 1.248, 7.714], [0.946, 4.78, 6.931], [2.177, 1.953, 5.33], [2.015, 3.27, 12.157], [8.712, 1.345, 8.038], [7.509, 0.415, 12.139], [7.343, 9.203, 6.978], [6.665, 4.953, 6.437], [4.206, 0.788, 12.449], [1.139, 9.95, 5.85], [6.675, 1.802, 12.44], [4.013, 5.613, 9.518], [8.544, 0.18, 9.162], [5.803, 9.532, 7.369], [6.145, 2.661, 7.908], [0.892, 7.412, 6.589], [7.179, 6.339, 8.596], [7.59, 2.817, 19.108], [1.568, 3.729, 9.424], [0.439, 0.518, 11.043], [2.012, 0.276, 8.826], [4.918, 3.121, 5.592], [3.302, 5.175, 10.879], [10.025, 1.533, 5.748], [9.264, 3.256, 13.596], [1.031, 8.281, 11.997], [5.174, 4.589, 9.158], [3.613, 2.255, 6.103], [4.623, 7.103, 9.42], [0.678, 9.903, 12.205], [2.316, 9.724, 23.751], [9.322, 8.053, 24.881], [0.583, 5.616, 23.273], [0.637, 6.378, 21.343], [9.36, 2.73, 22.726], [0.744, 3.024, 19.575], [9.331, 4.627, 23.778], [3.969, 0.38, 20.446], [5.663, 7.816, 20.968], [7.572, 6.808, 25.009], [2.896, 0.502, 15.167], [7.682, 1.246, 22.382], [5.82, 1.661, 24.455], [2.17, 1.968, 20.707], [5.77, 1.38, 20.661], [0.61, 1.455, 14.224], [1.027, 3.08, 17.498], [5.865, 4.009, 20.687], [4.063, 0.325, 24.288], [7.564, 0.325, 24.3], [5.819, 8.061, 24.875], [3.943, 6.412, 21.376], [3.942, 3.794, 22.04], [3.584, 0.92, 18.438], [3.343, 2.699, 16.326], [4.074, 9.247, 25.591], [0.438, 8.962, 21.645], [9.322, 1.657, 24.471], [0.513, 0.278, 20.673], [2.062, 1.167, 17.2], [0.642, 6.176, 19.29], [4.082, 5.62, 23.271], [9.2, 10.053, 20.06], [2.321, 1.661, 24.453], [9.782, 4.528, 19.382], [2.311, 7.154, 23.074], [7.51, 4.793, 19.779], [3.974, 1.242, 22.439], [9.017, 5.291, 15.257], [0.956, 7.661, 13.47], [2.309, 2.717, 22.695], [5.833, 4.634, 23.768], [7.108, 0.241, 18.333], [0.561, 0.323, 24.298], [5.813, 7.153, 23.069], [4.072, 6.806, 25.012], [7.823, 6.229, 21.261], [0.568, 9.243, 25.6], [0.634, 1.096, 18.787], [7.749, 1.124, 20.149], [7.562, 9.246, 25.6], [1.946, 4.386, 14.845], [2.332, 4.631, 23.77], [0.573, 6.802, 25.018], [7.684, 3.718, 22.182], [7.587, 5.617, 23.271], [0.594, 3.737, 22.136], [9.646, 7.515, 19.304], [5.805, 4.504, 15.89], [5.821, 9.726, 23.739], [4.222, 4.872, 20.031], [9.634, 2.065, 20.687], [6.048, 6.391, 16.872], [9.12, 8.059, 21.175], [5.841, 2.708, 22.416], [2.318, 8.056, 24.88], [2.142, 4.576, 19.504], [7.609, 5.343, 17.87], [0.582, 1.184, 22.529], [9.325, 7.15, 23.073], [9.316, 9.72, 23.754], [2.276, 8.064, 21.249], [5.138, 9.228, 19.35], [8.801, 0.612, 13.124], [4.365, 9.242, 11.255], [5.676, 2.429, 17.208], [0.215, 5.328, 13.71], [7.08, 8.173, 17.798], [9.407, 4.303, 16.908], [6.578, 7.342, 13.165], [7.291, 8.856, 21.239], [7.416, 5.049, 12.806], [6.375, 7.312, 15.256], [5.702, 6.28, 19.498], [2.401, 8.29, 11.149], [2.23, 9.841, 20.138], [4.117, 9.042, 21.561], [0.752, 5.832, 17.286], [4.482, 8.364, 12.963], [7.066, 3.514, 14.389], [9.244, 9.234, 17.943], [3.158, 8.659, 17.779], [5.735, 1.744, 15.276], [7.906, 2.835, 16.255], [4.551, 4.027, 18.244], [2.838, 2.477, 14.113], [2.719, 4.783, 16.846], [4.018, 6.598, 17.032], [4.75, 3.309, 12.994], [2.28, 7.333, 19.383], [5.062, 10.084, 14.622], [1.121, 9.74, 14.635]]}, "run_times": ["melt and quench of 2 cells with the learned potential PET-MAD, 64 runs (174 atoms): 2,897 to 6,172 s each on 4 vCPUs (AMD EPYC, Intel Xeon).", "r²SCAN relaxation, 128 runs (174 atoms): 492 to 6,508 s each on 16 vCPUs (AMD EPYC, Intel Xeon).", "HSE06 single point, 3 runs (174 atoms): 1,021 to 1,399 s each on 16 vCPUs (Intel Xeon)."]}